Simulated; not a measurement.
{"formula": "AgSbS2", "space_group": "C2/c", "property": "Bader charges", "method": {"name": "r²SCAN, with Bader's analysis of the density", "program": "our DFT code", "known_error": "In our tests on over 100 crystals, our DFT code's and VASP's mean charges of an element differed by 0.01 e in the median, and by about 0.3 e at most, in perchlorates, where our DFT code's match a calculation with all the electrons."}, "notes": ["A Bader charge is not an oxidation state: in a salt it's usually smaller, and in an alloy it also counts how the atoms share the space.", "Our own script averages the atoms' charges, and gives any maximum of the density on a bond between two like atoms of a non-metal or metalloid to those atoms.", "The values leave out spin–orbit coupling.", "The remaining notes are on the crystal's structure and ground state.", "r²SCAN puts Cu's and Ag's filled d levels too high, so such a compound's gap is typically 0.6 to 1.1 eV too narrow, and can close."], "caution": "The crystal's structure or ground state is in some doubt; see the notes after the results.", "structure": {"cell": {"a": 12.793, "b": 4.625, "c": 13.279, "beta": 98.63}, "sites": [["Ag", "4a", 0, 0, 0], ["Ag", "4e", 0, 0.4905, 0.25], ["Sb", "8f", 0.2452, 0.0247, 0.8722], ["S", "8f", 0.1088, 0.3076, 0.4142], ["S", "8f", 0.1439, 0.1522, 0.6991]], "relaxed_in": "r²SCAN", "starting_structure": "a measured one from the Crystallography Open Database"}, "values": {"mean_charges_e": {"Ag": 0.43, "Sb": 1.22, "S": -0.82}, "mean_basin_volumes_Å3": {"Ag": 22.1, "Sb": 24.0, "S": 25.5}}, "ground_state": {"method": "r²SCAN", "program": "our DFT code", "energy_above_hull_meV_per_atom": 0, "magnetic_order": "none"}, "notes_on_the_results": {"notes": ["The remaining notes are on the crystal's structure and ground state.", "Learned potentials relaxed some other structures of this formula and put them higher, and DFT didn't calculate them, so one may still be lower."]}, "run_times": {"this_property": ["Our DFT code, r²SCAN single point with Bader charges (16 atoms, 108 k-points): 7 s on 16 vCPUs (AMD EPYC)."]}}